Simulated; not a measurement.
{"formula": "AuGaSn2", "space_group": "R3m", "property": "electric field gradients and quadrupole couplings", "method": {"name": "r²SCAN", "program": "dft", "known_error": "These runs use's own PAW data, which differ from the ground state's."}, "notes": ["The gradients are for atoms at rest. Vzz is the tensor's principal value of largest size. A coupling is the size of eQVzz/h, for the isotope's tabulated quadrupole moment Q (Stone, IAEA, INDC(NDS)-0833, 2021). A site's number counts its element's sites in the structure's order.", "Spin–orbit coupling is left out, which can move the gradients at and beside Au and Sn. In our tests it moved some heavy elements' by next to nothing, and Bi's in Bi₂Se₃ by over half.", "The remaining notes are on the crystal's structure and ground state.", "r²SCAN puts grey tin, the reference for Sn, about 0.1 eV per atom too far below white tin, the metal (against the real difference in Mehl et al., arXiv:2010.07168). So a metal's formation energy can be about 0.1 eV too high for each Sn atom, as our fit to measured intermetallics also finds, with a wide scatter. That changes its energy above the hull only where elemental Sn is a competing phase."], "caution": "Some of these results are doubtful; see the notes after them.", "structure": {"cell": {"a": 4.305, "c": 17.878}, "sites": [["Au", "3a", 0, 0, 0], ["Ga", "3a", 0, 0, 0.1598], ["Sn", "3a", 0, 0, 0.409], ["Sn", "3a", 0, 0, 0.5863]], "relaxed_in": "r²SCAN", "starting_structure": "a calculated one from the Alexandria database"}, "values": {"sites": {"Au": {"Vzz_1e21_V_per_m2": 1.29, "asymmetry": 0.0, "Vzz_axis": "along c (towards a neighbouring Ga)", "isotope": "197Au", "quadrupole_coupling_size_MHz": 17.0, "highest_NQR_line_MHz": 8.51}, "Ga": {"Vzz_1e21_V_per_m2": 1.15, "asymmetry": 0.0, "isotope": "69Ga", "quadrupole_coupling_size_MHz": 4.75, "highest_NQR_line_MHz": 2.38}, "Sn1": {"Vzz_1e21_V_per_m2": 7.62, "asymmetry": 0.0}, "Sn2": {"Vzz_1e21_V_per_m2": 5.11, "asymmetry": 0.0}}}, "ground_state": {"method": "r²SCAN", "program": "dft", "energy_above_hull_meV_per_atom": 141, "magnetic_order": "none"}, "notes_on_the_results": {"notes": ["By Löwdin's projections in the DFT code, Au's d orbitals hold 9.61 electrons, and dxy + dx²−y² − (dxz + dyz)/2 − dz² is 0.00, with z along the axis of Vzz. These counts move charge from anions to cations, so they compare only between sites with like neighbours, and to about 0.03 electron. A positive imbalance makes Vzz more positive, but uneven p orbitals, which aren't counted, often outweigh it.", "The gradient at Au is less sure than the known error says. Those of linear gold(I) were 11 to 38% too small, and those of square-planar gold(III) up to 1.9 mm/s off, most of all where the measured one is near zero.", "At Ga, Sn1 and Sn2, a coarser mesh of k-points may change the gradient by up to a quarter, or by 0.04 × 10²¹ V/m² where it is small."]}, "run_times": {"this_property": ["r²SCAN single point with electric field gradients (4 atoms, 12,800 k-points): 3.4 min on 4 vCPUs (Intel Xeon).", "r²SCAN single point with electric field gradients on a coarser k-mesh as a check (4 atoms, 5,324 k-points): 41 s on 4 vCPUs (Intel Xeon).", "r²SCAN single point (4 atoms, 2,560 k-points): 66 s on 4 vCPUs (Intel Xeon).", "Together these used 21 vCPU-minutes."]}}